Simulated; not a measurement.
{"layers_of": "AlF", "formula": "AlF", "series": "Only the coverage changes.", "face": "Rh(111)", "about": "Part of a network of reactions for the thermal atomic layer deposition of Rh on itself. The slab was cut from the crystal at rev-vdW-DF2's lattice (a = 3.811 Å), and is 6.6 Å thick, with its lowest 50% of atoms held. In rev-vdW-DF2's tests of this slab with Cl, CO and an adatom, a finer k-mesh than the energies' moved an energy of adsorption by up to 0.01 eV (0.6%), a wider cell (where the site was the same) by 0.04 eV (2.1%), and more held layers by 0.06 eV (3.0%), where the percentages are of those energies' mean size. The clean slab has no moment in rev-vdW-DF2, but r²SCAN+rVV10 has a magnetic state that is 3 meV an atom lower, which isn't used.", "method": "Plane-wave PAW DFT in our DFT code. rev-vdW-DF2 made the structures and vibrations, from starts that learned potentials proposed, and r²SCAN+rVV10, optB88-vdW and RPBE are single points on those structures. optB88-vdW is close kin to rev-vdW-DF2, so their agreement shows little. RPBE has no dispersion, so it binds large fragments too weakly, to the slab and to each other. A star marks what is adsorbed. Energies are electronic, with no zero-point energy unless they say so. PET-MAD ran with D3 dispersion. The slab is Rh64, with its lowest 32 atoms held, in a cell of 1.01 nm² by 22.5 Å, with a dipole correction. Its k-mesh is 2×2 shifted for structures and 3×3 shifted for energies, which are extrapolated from a Gaussian smearing of 0.2 eV. Each energy had a search for lower electronic states. rev-vdW-DF2's also tested for a magnet, and the other methods have spin only where it found one. Each layer is the lowest that was found with every copy whole and touching the slab, and with no atom of the slab over about 1.8 Å from its site. It has to repeat with the cell, so an order that doesn't fit is missed. Copies may not come within bonding distance, of about 1.25 single bonds, except by metal, Si or B atoms, or as bare P. Nothing here tests a layer against breaking up, or against a compound of the film.", "known_errors": ["Against 9 binding energies of H, O and small molecules on Ru, Rh and Ir, derived from measurements, the mean absolute error was 0.33 eV (29% of the mean size) in rev-vdW-DF2, 0.49 (43%) in r²SCAN+rVV10, 0.33 (29%) in optB88-vdW and 0.29 (25%) in RPBE. In rev-vdW-DF2, all of them were too strong. RPBE's error is mostly that of NH₃ and two alkanes, which it binds too weakly or not at all. In rev-vdW-DF2, 7 differences between them of over 0.2 eV (0.61 on average) were 25% off, and 100% had the right sign. So rev-vdW-DF2 missed our pass mark (0.2 eV and 25%, with differences under 50% off and 85% right in sign). Trends between faces are barely tested. No measured case had a halogen, a precursor or a large ligand, or was on Mo or a compound.", "Against the 7 densest layers seen in vacuum on Ru and Rh, the mean absolute error was 0.10 of a layer (17% of the mean size) in rev-vdW-DF2, 0.14 (23%) in r²SCAN+rVV10, 0.10 (17%) in optB88-vdW and 0.08 (14%) in RPBE. Ours end where one more molecule binds by under 30 kT, partly at assumed temperatures, and Cl's and Br's were 56% and 31% too dense in rev-vdW-DF2, though slow sticking may limit the measured ones. Against 2 measured falls of binding with coverage on Ru, the mean absolute error was 0.18 eV (41% of the mean size) in rev-vdW-DF2, 0.15 (34%) in r²SCAN+rVV10, 0.18 (40%) in optB88-vdW and 0.07 (16%) in RPBE. So rev-vdW-DF2 met our pass mark (20% in the layers, and 0.2 eV and 50% in the falls). No measured case was of a large ligand, or on Mo or a compound.", "For 42 random fragments and faces, a search twice as long from another seed differed by 0.010 eV a copy on average over 216 counts (4% of their mean change with coverage), and 0.24 at worst, where no atom of the slab had moved by over 0.8 Å. Where one had, it was 0.037 eV a copy on average over 69 counts (11% of their mean change with coverage), and 0.23 at worst.", "In 54 random cases with no spin in the narrower cells, VASP's r²SCAN+rVV10 gave the changes in a copy's mean energy with coverage within 0.011 eV of this program's on average (2.4% of their mean size), and 0.05 eV at worst."], "search": "At each count the learned potential PET-MAD began 64 to 112 relaxations, of ordered and random arrangements and of changes to the lowest. Another learned potential also ranked the lowest, with short anneals. DFT relaxed up to 4 of each count, and a lower one may exist.", "reaction": "AlF(g) → AlF*", "how_to_read": "A further copy's energy is the mean for those added since the row before. Structures have z from the clean slab's highest atom. Only the last listed copy vibrates, with everything else still, and it needn't be a typical one.", "clean_face_in_rev-vdW-DF2": {"sides_Å": [[10.78, 0.0], [-5.39, 9.34]], "repeats_of_its_smallest_cell": 16, "work_function_eV": 5.43, "highest_atoms_Å": "Rh -0.01 0.00 -2.17; Rh -1.35 2.34 -2.17; Rh -2.70 4.67 -2.17; Rh -4.05 7.00 -2.17; Rh 2.69 0.00 -2.17; Rh 1.34 2.34 -2.17; Rh -0.01 4.67 -2.17; Rh -1.35 7.01 -2.17; Rh 5.38 0.00 -2.17; Rh 4.04 2.34 -2.17; Rh 2.69 4.67 -2.17; Rh 1.34 7.01 -2.17; Rh 8.08 0.00 -2.17; Rh 6.73 2.34 -2.17; Rh 5.38 4.67 -2.17; Rh 4.04 7.01 -2.17; Rh -0.01 1.56 0.00; Rh -1.35 3.89 0.00; Rh -2.70 6.23 0.00; Rh -4.05 8.56 0.00; Rh 2.69 1.56 0.00; Rh 1.34 3.89 0.00; Rh -0.01 6.23 0.00; Rh -1.36 8.56 0.00; Rh 5.38 1.56 0.00; Rh 4.04 3.89 0.00; Rh 2.69 6.23 0.00; Rh 1.34 8.56 0.00; Rh 8.08 1.56 0.00; Rh 6.73 3.89 0.00; Rh 5.38 6.23 0.00; Rh 4.03 8.56 0.00"}, "layers": [{"copies": 1, "per_nm²": 1.0, "each_further_copy_eV": {"rev-vdW-DF2": -3.17, "r²SCAN+rVV10": -3.7, "optB88-vdW": -3.12, "RPBE": -2.78, "range": "0.92 eV, 29% of their mean size (0.58 eV without RPBE)", "signs": "agree"}, "in_rev-vdW-DF2": {"copies_by_their_bonds": {"Al to 3 Rh": 1}, "bonds_to_the_slab_Å": {"Al–Rh": "2.46"}, "mean_bader_charge_e": 1.13, "work_function_eV": 5.87, "largest_move_of_a_slab_atom_Å": 0.07, "the_last_copy's_wavenumbers_cm-1": "77 78 158 160 244 836", "structure_Å": "Al 2.69 4.67 1.90; F 2.70 4.67 3.55"}}, {"copies": 4, "per_nm²": 4.0, "each_further_copy_eV": {"rev-vdW-DF2": -3.57, "r²SCAN+rVV10": -4.27, "optB88-vdW": -3.5, "RPBE": -3.03, "range": "1.24 eV, 35% of their mean size (0.77 eV without RPBE)", "signs": "agree"}, "mean_of_all_copies_eV": {"rev-vdW-DF2": -3.47, "r²SCAN+rVV10": -4.13, "optB88-vdW": -3.41, "RPBE": -2.97}, "in_rev-vdW-DF2": {"copies_by_their_bonds": {"Al to 3 Rh": 4}, "bonds_to_the_slab_Å": {"Al–Rh": "2.46"}, "to_the_nearest_other_copy_Å": "1.85", "contacts_of_bonding_length_between_copies": {"Al–Al": 4, "Al–F": 4}, "mean_bader_charge_e": 1.19, "work_function_eV": 4.83, "largest_move_of_a_slab_atom_Å": 0.09, "the_last_copy's_wavenumbers_cm-1": "109 172 259 359 419 520", "structure_Å": "Al 2.65 4.65 1.95; F 3.24 3.43 3.20; Al 4.00 2.31 1.95; F 4.59 1.10 3.20; Al 1.30 6.98 1.95; F 1.89 5.76 3.20; Al -0.04 9.31 1.95; F 0.54 8.09 3.20"}}, {"copies": 6, "per_nm²": 6.0, "each_further_copy_eV": {"rev-vdW-DF2": -3.32, "r²SCAN+rVV10": -3.92, "optB88-vdW": -3.26, "RPBE": -2.88, "range": "1.04 eV, 31% of their mean size (0.66 eV without RPBE)", "signs": "agree"}, "mean_of_all_copies_eV": {"rev-vdW-DF2": -3.42, "r²SCAN+rVV10": -4.06, "optB88-vdW": -3.36, "RPBE": -2.94}, "in_rev-vdW-DF2": {"copies_by_their_bonds": {"Al to 3 Rh": 6}, "bonds_to_the_slab_Å": {"Al–Rh": "2.36 to 2.50"}, "to_the_nearest_other_copy_Å": "1.84 to 3.25", "contacts_of_bonding_length_between_copies": {"Al–F": 4, "Al–Al": 5}, "mean_bader_charge_e": 1.19, "work_function_eV": 5.59, "largest_move_of_a_slab_atom_Å": 0.21, "the_last_copy's_wavenumbers_cm-1": "77 79 160 183 255 819", "structure_Å": "Al 2.70 4.67 1.95; F 3.34 5.85 3.22; Al 3.90 7.08 1.97; F 4.44 8.32 3.22; Al -0.17 0.10 1.98; F 0.57 1.24 3.23; Al 1.31 2.35 1.98; F 2.06 3.49 3.21; Al -3.76 6.82 1.96; F -3.72 6.76 3.62; Al 4.13 0.74 1.94; F 4.11 0.77 3.60"}}, {"copies": 8, "per_nm²": 7.9, "each_further_copy_eV": {"rev-vdW-DF2": -4.02, "r²SCAN+rVV10": -4.67, "optB88-vdW": -4.01, "RPBE": -3.47, "range": "1.20 eV, 30% of their mean size (0.66 eV without RPBE)", "signs": "agree"}, "mean_of_all_copies_eV": {"rev-vdW-DF2": -3.57, "r²SCAN+rVV10": -4.21, "optB88-vdW": -3.52, "RPBE": -3.07}, "in_rev-vdW-DF2": {"copies_by_their_bonds": {"Al to 3 Rh": 8}, "bonds_to_the_slab_Å": {"Al–Rh": "2.45 to 2.48"}, "to_the_nearest_other_copy_Å": "1.87", "contacts_of_bonding_length_between_copies": {"Al–F": 8, "Al–Al": 8}, "mean_bader_charge_e": 1.14, "work_function_eV": 4.46, "largest_move_of_a_slab_atom_Å": 0.33, "the_last_copy's_wavenumbers_cm-1": "128 205 234 333 379 476", "structure_Å": "Al 9.23 0.68 2.02; F 9.43 -0.77 3.18; Al 1.54 2.45 2.00; F 2.69 1.56 3.19; Al 6.93 2.45 2.00; F 8.08 1.56 3.19; Al 6.54 5.34 2.02; F 6.73 3.90 3.18; Al 1.15 5.34 2.02; F 1.34 3.90 3.18; Al -1.16 7.12 2.00; F -0.01 6.23 3.19; Al 4.23 7.12 2.00; F 5.38 6.23 3.19; Al 3.84 0.68 2.02; F 4.04 -0.77 3.18"}}, {"copies": 9, "per_nm²": 8.9, "each_further_copy_eV": {"rev-vdW-DF2": -2.98, "r²SCAN+rVV10": -3.6, "optB88-vdW": -2.85, "RPBE": -2.43, "range": "1.17 eV, 39% of their mean size (0.75 eV without RPBE)", "signs": "agree"}, "mean_of_all_copies_eV": {"rev-vdW-DF2": -3.5, "r²SCAN+rVV10": -4.14, "optB88-vdW": -3.45, "RPBE": -3.0}, "in_rev-vdW-DF2": {"copies_by_their_bonds": {"Al to 3 Rh": 8, "Al to 4 Rh": 1}, "bonds_to_the_slab_Å": {"Al–Rh": "2.36 to 2.96"}, "to_the_nearest_other_copy_Å": "1.84 to 3.28", "contacts_of_bonding_length_between_copies": {"Al–Al": 8, "Al–F": 8}, "mean_bader_charge_e": 1.16, "work_function_eV": 4.86, "largest_move_of_a_slab_atom_Å": 0.34, "the_last_copy_is_bonded": "Al to 4 Rh", "the_last_copy's_wavenumbers_cm-1": "77 81 141 228 264 792", "structure_Å": "Al 2.58 9.29 2.02; F 3.33 8.12 3.24; Al 2.71 3.15 2.02; F 3.35 1.91 3.24; Al 6.68 2.43 2.03; F 7.13 1.08 3.27; Al 6.52 5.33 2.03; F 6.62 3.86 3.20; Al 1.22 5.50 2.03; F 2.12 4.41 3.27; Al -1.17 7.11 2.01; F 0.03 6.28 3.21; Al 4.18 7.00 1.98; F 5.35 6.23 3.20; Al -1.46 9.97 1.99; F -1.36 8.57 3.19; Al -0.82 2.59 1.86; F -0.75 2.64 3.53"}}, {"copies": 10, "per_nm²": 9.9, "each_further_copy_eV": {"rev-vdW-DF2": -2.98, "r²SCAN+rVV10": -3.82, "optB88-vdW": -2.83, "RPBE": -2.32, "range": "1.50 eV, 50% of their mean size (0.99 eV without RPBE)", "signs": "agree"}, "mean_of_all_copies_eV": {"rev-vdW-DF2": -3.45, "r²SCAN+rVV10": -4.11, "optB88-vdW": -3.38, "RPBE": -2.93}, "in_rev-vdW-DF2": {"copies_by_their_bonds": {"Al to 3 Rh": 10}, "bonds_to_the_slab_Å": {"Al–Rh": "2.37 to 2.59"}, "to_the_nearest_other_copy_Å": "1.83 to 3.18", "contacts_of_bonding_length_between_copies": {"Al–F": 9, "Al–Al": 14}, "mean_bader_charge_e": 1.18, "work_function_eV": 4.93, "largest_move_of_a_slab_atom_Å": 0.26, "the_last_copy's_wavenumbers_cm-1": "144 228 248 354 385 488", "structure_Å": "Al 0.19 -0.08 2.02; F 0.68 1.17 3.27; Al 4.01 0.79 2.00; F 4.03 0.78 3.68; Al 1.14 7.10 1.98; F 2.13 8.11 3.23; Al 7.89 0.13 1.98; F 7.36 1.40 3.21; Al -1.60 6.96 1.97; F -0.23 6.93 3.21; Al 1.22 2.41 2.00; F 2.03 3.49 3.27; Al -4.13 2.58 1.97; F -4.18 3.98 3.17; Al 2.86 4.54 2.02; F 3.75 5.57 3.31; Al 4.26 6.87 2.10; F 5.14 7.97 3.31; Al 6.87 5.37 1.95; F 7.94 6.29 3.17"}}, {"copies": 12, "per_nm²": 11.9, "each_further_copy_eV": {"rev-vdW-DF2": -3.21, "r²SCAN+rVV10": -3.93, "optB88-vdW": -3.1, "RPBE": -2.6, "range": "1.33 eV, 41% of their mean size (0.83 eV without RPBE)", "signs": "agree"}, "mean_of_all_copies_eV": {"rev-vdW-DF2": -3.41, "r²SCAN+rVV10": -4.08, "optB88-vdW": -3.34, "RPBE": -2.88}, "in_rev-vdW-DF2": {"copies_by_their_bonds": {"Al to 3 Rh": 12}, "bonds_to_the_slab_Å": {"Al–Rh": "2.40 to 2.54"}, "to_the_nearest_other_copy_Å": "1.86 to 1.87", "contacts_of_bonding_length_between_copies": {"Al–F": 12, "Al–Al": 16}, "mean_bader_charge_e": 1.19, "work_function_eV": 4.7, "largest_move_of_a_slab_atom_Å": 0.26, "the_last_copy's_wavenumbers_cm-1": "144 244 266 345 408 502", "structure_Å": "Al -1.69 2.53 1.92; F -1.07 3.73 3.21; Al 7.75 0.20 1.92; F 8.36 1.40 3.21; Al 1.01 7.20 1.92; F 1.63 8.40 3.21; Al -0.34 4.87 1.92; F 0.28 6.06 3.21; Al 5.48 3.06 2.00; F 6.19 4.20 3.28; Al -1.25 10.06 2.00; F -0.54 11.21 3.28; Al -2.60 7.73 2.00; F -1.89 8.87 3.28; Al -3.95 5.39 2.00; F -3.24 6.54 3.28; Al 4.19 6.92 2.10; F 4.94 8.04 3.38; Al 2.84 4.59 2.10; F 3.59 5.71 3.38; Al 1.49 2.25 2.10; F 2.24 3.37 3.38; Al 5.54 9.25 2.10; F 6.28 10.38 3.38"}}, {"copies": 14, "per_nm²": 13.9, "each_further_copy_eV": {"rev-vdW-DF2": -1.64, "r²SCAN+rVV10": -2.5, "optB88-vdW": -1.51, "RPBE": -0.72, "range": "1.78 eV, 112% of their mean size (0.99 eV without RPBE)", "signs": "agree"}, "mean_of_all_copies_eV": {"rev-vdW-DF2": -3.16, "r²SCAN+rVV10": -3.86, "optB88-vdW": -3.08, "RPBE": -2.57}, "in_rev-vdW-DF2": {"copies_by_their_bonds": {"Al to 3 Rh": 14}, "bonds_to_the_slab_Å": {"Al–Rh": "2.40 to 2.60"}, "to_the_nearest_other_copy_Å": "1.82 to 2.83", "contacts_of_bonding_length_between_copies": {"Al–F": 20, "Al–Al": 36}, "work_function_eV": 5.03, "largest_move_of_a_slab_atom_Å": 0.18, "the_last_copy's_wavenumbers_cm-1": "245 278 285 326 370 413", "structure_Å": "Al 5.39 4.79 2.07; F 4.05 5.26 3.26; Al 8.08 4.79 2.04; F 8.08 2.95 3.28; Al 5.15 9.17 2.06; F 5.54 7.86 3.26; Al 2.69 0.00 2.05; F 1.41 0.83 3.19; Al -1.28 6.96 2.08; F -0.16 7.86 3.26; Al 6.77 2.25 2.08; F 5.38 3.08 3.22; Al 2.69 7.79 1.87; F 2.69 7.76 3.54; Al -0.01 4.78 2.07; F -0.01 3.08 3.22; Al 9.39 2.25 2.08; F 9.58 0.83 3.24; Al 2.69 4.96 2.08; F 1.33 5.26 3.26; Al 0.23 9.17 2.06; F 1.19 10.16 3.24; Al 1.34 2.35 2.04; F 2.69 3.04 3.19; Al 4.04 2.35 2.04; F 3.97 0.83 3.19; Al -4.13 6.96 2.08; F -2.70 7.85 3.23"}}, {"copies": 15, "per_nm²": 14.9, "each_further_copy_eV": {"rev-vdW-DF2": -0.66, "r²SCAN+rVV10": -1.43, "optB88-vdW": -0.39, "RPBE": 0.05, "range": "1.48 eV, 234% of their mean size (1.04 eV without RPBE)", "signs": "differ, but only by RPBE's"}, "mean_of_all_copies_eV": {"rev-vdW-DF2": -2.99, "r²SCAN+rVV10": -3.69, "optB88-vdW": -2.9, "RPBE": -2.39}, "in_rev-vdW-DF2": {"copies_by_their_bonds": {"Al to 3 Rh": 15}, "bonds_to_the_slab_Å": {"Al–Rh": "2.42 to 2.54"}, "to_the_nearest_other_copy_Å": "1.84 to 1.97", "contacts_of_bonding_length_between_copies": {"Al–Al": 42, "Al–F": 27}, "work_function_eV": 4.38, "largest_move_of_a_slab_atom_Å": 0.18, "the_last_copy's_wavenumbers_cm-1": "226 263 311 371 409 532", "structure_Å": "Al 5.33 9.21 2.00; F 5.54 7.87 3.23; Al 1.46 7.00 2.02; F -0.03 7.82 3.23; Al 2.76 4.78 2.03; F 1.42 5.47 3.27; Al 5.33 4.78 2.03; F 4.04 5.25 3.25; Al 6.62 7.00 2.02; F 6.67 5.48 3.27; Al 5.40 -0.02 2.01; F 6.68 0.79 3.22; Al 9.43 2.33 2.04; F 9.43 0.72 3.25; Al -0.07 4.73 2.01; F 0.01 3.02 3.29; Al 1.34 2.34 2.04; F 2.69 3.05 3.24; Al -1.35 6.93 2.03; F -2.67 7.82 3.23; Al 6.74 2.34 2.04; F 5.39 3.05 3.24; Al 4.04 2.35 2.00; F 4.04 0.77 3.23; Al 8.16 4.73 2.02; F 8.08 3.02 3.29; Al 2.68 -0.02 2.01; F 1.40 0.79 3.22; Al 8.15 -0.13 2.00; F 7.93 -1.47 3.24"}}, {"copies": 16, "per_nm²": 15.9, "each_further_copy_eV": {"rev-vdW-DF2": -0.67, "r²SCAN+rVV10": -1.35, "optB88-vdW": -0.4, "RPBE": 0.02, "range": "1.37 eV, 225% of their mean size (0.95 eV without RPBE)", "signs": "too near zero to tell"}, "mean_of_all_copies_eV": {"rev-vdW-DF2": -2.85, "r²SCAN+rVV10": -3.55, "optB88-vdW": -2.74, "RPBE": -2.24}, "in_rev-vdW-DF2": {"copies_by_their_bonds": {"Al to 3 Rh": 16}, "bonds_to_the_slab_Å": {"Al–Rh": "2.43"}, "to_the_nearest_other_copy_Å": "2.01", "contacts_of_bonding_length_between_copies": {"Al–F": 32, "Al–Al": 48}, "mean_bader_charge_e": 1.28, "work_function_eV": 3.98, "largest_move_of_a_slab_atom_Å": 0.13, "the_last_copy's_wavenumbers_cm-1": "237 238 287 365 376 421", "structure_Å": "Al -2.69 4.66 1.99; F -1.34 5.44 3.26; Al 1.35 7.00 1.99; F 2.70 7.78 3.26; Al -1.34 7.00 1.99; F 0.01 7.78 3.26; Al 4.05 2.33 1.99; F 5.40 3.11 3.26; Al 0.01 0.00 1.99; F 1.35 0.77 3.26; Al 6.74 2.33 1.99; F 8.09 3.11 3.26; Al 4.05 7.00 1.99; F 5.40 7.78 3.26; Al -4.04 7.00 1.99; F -2.69 7.78 3.26; Al 2.70 0.00 1.99; F 4.05 0.77 3.26; Al 5.40 4.66 1.99; F 6.74 5.44 3.26; Al 5.40 0.00 1.99; F 6.74 0.77 3.26; Al 8.09 0.00 1.99; F 9.44 0.77 3.26; Al -1.34 2.33 1.99; F 0.00 3.11 3.26; Al 2.70 4.66 1.99; F 4.05 5.44 3.26; Al 1.35 2.33 1.99; F 2.70 3.11 3.26; Al 0.01 4.66 1.99; F 1.35 5.44 3.26"}}], "denser_layers": "With 17 copies PET-MAD's relaxations left no such layer: a copy broke up (28 starts); a copy rose out of contact with the slab (4 starts). DFT didn't try that count. So the last row is where the search ended, and a real layer may saturate before or after it.", "unevenness": "In rev-vdW-DF2 these counts lie above patches of a thinner and a denser layer: 4 (0.39 eV a cell), 6 (0.90 eV a cell), 10 (0.23 eV a cell). Either the copies gather into islands, or the cell or the search missed a lower arrangement.", "whether_the_methods_agree_on_further_copies": {"margin_eV": 0.05, "on_each_member's_sign": {"agree": 8, "disagree": 1, "too_close_to_tell": 1}, "on_each_pair's_order": {"agree": 40, "disagree": 3, "too_close_to_tell": 2}}, "run_times": ["a search for a fragment's layers with the learned potential PET-MAD (104 atoms): 2,125 s on 16 vCPUs (AMD EPYC).", "anneals by molecular dynamics, and relaxations with a learned potential, and not DFT, 10 runs (66 to 96 atoms): 62 to 116 s each on one shared H100.", "relaxations with a learned potential, and not DFT, 10 runs (66 to 96 atoms): 1 to 2 s each on one shared H100.", "rev-vdW-DF2 relaxation of a slab in our DFT code, 39 runs (64 to 96 atoms): 26 to 76 s each on 16 vCPUs (AMD EPYC).", "rev-vdW-DF2 single point on a slab in our DFT code, with a search for lower electronic states, 12 runs (64 to 96 atoms): 21 to 347 s each on 16 vCPUs (AMD EPYC).", "r²SCAN+rVV10 single point on a slab in our DFT code, with a search for lower electronic states, 11 runs (64 to 96 atoms): 103 to 207 s each on 16 vCPUs (AMD EPYC).", "optB88-vdW single point on a slab in our DFT code, with a search for lower electronic states, 11 runs (64 to 96 atoms): 37 to 57 s each on 16 vCPUs (AMD EPYC).", "RPBE single point on a slab in our DFT code, with a search for lower electronic states, 11 runs (64 to 96 atoms): 26 to 62 s each on 16 vCPUs (AMD EPYC).", "rev-vdW-DF2 force constants of an adsorbate by finite differences in our DFT code, 10 runs (66 to 96 atoms): 117 to 218 s each on 16 vCPUs (AMD EPYC)."]}